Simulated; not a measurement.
{"formula": "CuSeF", "space_group": "C2/m", "property": "a calculation that gave no result", "of": {"calculation": "magnetocrystalline anisotropy", "settings": {"functional": "r2SCAN", "self-consistent": false}}, "method": {"name": "magnetocrystalline anisotropy, for the crystal as relaxed in r²SCAN+rVV10", "program": "dft"}, "notes": ["The remaining notes are on the crystal's structure and ground state.", "Without a U, r²SCAN+rVV10 can turn an insulating oxide or halide with moments into a metal."], "caution": "The crystal's structure or ground state is in some doubt; see the notes after the results.", "structure": {"cell": {"a": 10.19, "b": 3.186, "c": 6.666, "beta": 118.82}, "sites": [["Cu", "4i", 0.0908, 0, 0.3851], ["Se", "4i", 0.436, 0, 0.1057], ["F", "4i", 0.3118, 0, 0.4012]], "relaxed_in": "r²SCAN+rVV10", "starting_structure": "a calculated one from the Alexandria database"}, "ground_state": {"method": "r²SCAN+rVV10", "program": "dft", "energy_above_hull_meV_per_atom": 84, "magnetic_order": "antiferromagnetic"}, "notes_on_the_results": {"notes": ["The anisotropy is not settled, since the spins' response to spin–orbit coupling could not be solved.", "The remaining notes are on the crystal's structure and ground state.", "DFT often gives a metal weak moments that the real one lacks, so this one's may not be real."]}, "run_times": {"this_calculation": ["r²SCAN single point with force-theorem magnetic anisotropy, stopped by an error (12 atoms, 192 k-points, spin-polarised): 49 s on 16 vCPUs (AMD EPYC)."]}}